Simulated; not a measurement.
{"material": "amorphous SiO₂/largely crystalline HfO₂ with an oxide layer of 75% Mg and 25% V", "family": "dipole layers between amorphous silica and largely crystalline hafnia", "design": {"dopant": "V", "codopant": "Mg", "share": 75}, "added_cations_1e14_per_cm2": {"Mg": 5.44, "V": 1.81}, "method": "Learned potentials made this structure. NEP89 quenched the two films, and PET-MAD relaxed them, and then, with every mass set to 25 u, melted the middle of the stack at 5000 K, held it at 3200 K for 4.5 ps, cooled it to 1400 K in 9 ps and then to 100 K, and relaxed it. r²SCAN in our DFT code at 500 eV (PAW, Γ point, dipole correction) then relaxed it for up to 12 steps, towards 0.12 eV/Å. Atoms tagged 0 stayed where the potentials put them, and those tagged 2 moved as one body. The undoped stacks' and crystalline oxides' values were calculated beforehand in our DFT code, with the same PAW files. A threshold shift is the vacuum step of a blank, which is the same stack with a layer of HfO₂, less this stack's.", "check_against_measurements": {"summary": "This method missed its check against measured shifts twice. At first, against the stack with no layer, only three of La, Al, Y, Mg and Sc had the right sign, where four were asked. The blank was brought in after that, and Ti, Ta, Sr and three lanthanides were tried, the last with Y standing in for them in the melt. Differences between layers were then 0.32 V off (root mean square), where 0.25 was allowed and predicting no change gives 0.44. Against the blank, ten of the 11 shifts were too negative, and two of the three measured as positive weren't reproduced. The most negative shift was about twice the largest reported for it, and for the four new elements with negative measured shifts, differences were no better than predicting none. So the check supports a large change's direction, and not its size. Most measured doses are unknown, and two values are inferred from abstracts. The other elements, and the gap, thickness and energy, are unchecked.", "properties": {"threshold shift": {"bar": "missed, with differences between layers 0.32 V off, where 0.25 was allowed and predicting no change gives 0.44, and two of three measured positive shifts not reproduced", "least_change_taken_as_resolved": "0.75 V"}}}, "limits": "There is no silicon channel, gate metal or fixed charge, and the layer was put at the interface by hand. The potentials have no explicit long-range electrostatics. PET-MAD's energies favour large dipoles more than r²SCAN's do, so it probably exaggerates differences between layers. The slab's free faces can set its gap. The melt's height is fixed by an assumed volume for each oxide, which the added thickness mostly repeats.", "zero_of_the_shifts": "The blank only adds HfO₂ to HfO₂, which should shift nothing, yet its vacuum step lies 0.26 ± 0.05 V from that of the stack with no layer, for an unknown cause. So the zero of these shifts is unsure by about that much, and those from the blank were mostly more negative than the measured ones.", "cells": 127, "threshold_shift_V": {"mean": -0.298, "standard_error": 0.081}, "added_thickness_angstrom": {"mean": 2.009, "standard_error": 0.023}, "slab_gap_r2SCAN_plus_HSE06_opening_eV": {"mean": 3.383, "standard_error": 0.049}, "energy_per_cation_from_crystalline_oxide_eV": {"mean": -0.011, "standard_error": 0.028}, "single_cells_shifts_V": [0.52, -1.0, -0.06, -0.27, -0.81, 0.95, 0.19, 0.46, -1.1, -0.7, -1.18, -0.11, 0.03, 0.04, -0.22, 0.69, -2.01, 0.77, 0.56, 0.5, 0.04, 0.19, -0.26, -0.32, -0.4, 0.76, 0.92, -0.59, 0.25, -1.17, 0.03, -0.65, -0.62, -0.62, 0.59, -0.74, -0.76, -0.6, 0.12, -0.09, -1.29, 0.47, -0.6, -1.52, -1.8, -0.51, 2.19, 0.17, 0.51, -0.44, 0.41, -2.91, -0.28, -0.55, 0.83, 0.3, -0.99, -1.14, 0.05, 0.67, 0.55, -0.74, 0.04, -0.71, -2.11, 0.3, -0.96, 0.79, -0.12, 1.02, 0.96, 0.02, 1.65, 0.47, -0.66, -0.34, -1.54, -1.18, -1.72, -2.36, -1.68, -0.74, 0.04, -0.27, 1.53, -0.97, -0.63, 0.6, 0.24, -2.09, -0.11, -1.74, 0.87, 1.69, -0.22, -0.9, -0.91, 0.08, -0.21, -1.0, -1.08, -0.65, 1.14, -0.17, -0.9, -2.32, -1.63, -0.42, -0.38, -0.31, 0.14, -0.39, -1.4, -0.06, 0.74, 0.17, 0.33, -0.43, -0.4, -2.52, 0.94, -0.23, 0.13, -1.08, -0.51, -0.12, -0.32], "report": "Means over 127 cells, each ± its standard error. Of its oxygens, 47% also bind Si and 55% Hf. Its depths have a standard deviation of 2.1 Å.\nV: effective coordination number 3.9, with V–O bonds of 1.73 Å. Of its oxygens, 19% also bind Si and 56% Hf. Its depths have a standard deviation of 1.5 Å.\nAgainst the stack with no layer, Si–O–Si bridges change by −2.0 ± 0.2 a cell, and oxygens on just one Si by +4.1 ± 0.4. Against the blank, whose HfO₂ itself opens about two bridges, they change by +0.0 ± 0.2 and +0.0 ± 0.4.\nThickness added to the stack with no layer: +2.01 ± 0.02 Å. The melt was held 1.99 Å taller, by an assumed 27.4 Å³ for each added cation with its oxygen, so this thickness mostly repeats an input.\nGap of the whole slab: 3.38 ± 0.05 eV, against 5.09 in the blank. It is r²SCAN's mean of 2.13 eV, plus the 1.26 eV that HSE06 adds in 4 of the cells.\nIn r²SCAN the highest filled state lies 95% on O, with 24% in the two unmelted outer layers. In r²SCAN the lowest empty state lies 70% on V, 27% on O, with 1% in the two unmelted outer layers. A state's shares are as our DFT code divides it among the atoms, and another division would give other shares.\nEnergy to take in a cation from MgO (space group 225, relaxed in r²SCAN in VASP) and V₂O₅ (space group 59, relaxed in r²SCAN in VASP): −0.01 ± 0.03 eV. It includes what the fast quench leaves in the glass.\nr²SCAN's root mean square force on the melted atoms was 0.19 eV/Å before it relaxed them. The largest force left in a cell has a median of 0.10 eV/Å, and is at most 0.97.", "run_times": ["melt and quench of 2 cells with the learned potential PET-MAD, 64 runs (163 atoms): 3,228 to 6,364 s each on 4 vCPUs (AMD EPYC, Intel Xeon).", "r²SCAN relaxation in our DFT code, 128 runs (163 atoms): 107 to 753 s each on 16 vCPUs (AMD EPYC, Intel Xeon).", "HSE06 single point in our DFT code, 4 runs (163 atoms): 547 to 902 s each on 16 vCPUs (AMD EPYC, Intel Xeon)."]}